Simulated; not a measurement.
{"formula": "Ba3V2O8", "space_group": "R-3m", "property": "the optical frequencies, with the atoms that move in each", "method": {"name": "lattice dynamics at Γ, starting from the crystal as relaxed in AM05", "program": "VASP 6.6.1", "run_in": "AM05", "as_run": ["VASP calculated the vibrations at Γ from displacements in AM05, for the relaxed crystal."], "in_general": "The harmonic frequencies at the zone centre of the primitive cell are calculated in the ground state's own method and magnetic order, for a metal or an insulator. They leave out the longitudinal shift, anharmonicity and the rest of the zone, so they can't show that a crystal is stable. Against 15 or more crystals' measurements, r²SCAN's and HSE06's highest frequency was typically 2 or 3% off, more if soft. Our DFT code gives the force constants, or VASP the forces on displaced atoms, from which our own scripts take them. The scripts impose the crystal's symmetry and the acoustic sum rule, and find the modes."}, "notes": ["VASP calculated the vibrations at Γ from displacements in AM05, for the relaxed crystal."], "values": {"lowest_optical_vibration_at_Γ_in_cm⁻¹": 27, "highest_vibration_at_Γ_without_the_longitudinal_shift_in_cm⁻¹": 858}, "structure": {"cell": {"a": 5.775, "c": 21.213}, "sites": [["Ba", "3a", 0, 0, 0], ["Ba", "6c", 0, 0, 0.2052], ["V", "6c", 0, 0, 0.4071], ["O", "6c", 0, 0, 0.3272], ["O", "18h", 0.1616, 0.8384, 0.5657]], "relaxed_in": "AM05", "starting_structure": "a measured one from the Crystallography Open Database"}, "notes_on_the_results": {"notes": ["Optical vibrations at Γ in cm⁻¹, each with the element that has the largest share of its kinetic energy: 27 (×2, 66% Ba), 75 (100% O), 91 (×2, 51% Ba), 95 (×2, 99% Ba), 102 (100% O), 104 (95% Ba), 120 (×2, 59% O), 130 (99% Ba), 154 (37% Ba), 158 (×2, 78% O), 160 (×2, 98% O), 174 (51% V), 316 (×2, 99% O), 336 (×2, 90% O), 345 (×2, 81% O), 364 (78% O), 369 (×2, 79% O), 406 (91% O), 782 (×2, 64% O), 786 (×2, 63% O), 810 (75% O), 834 (66% O), 846 (99% O), 858 (92% O). In a polar crystal these are the transverse frequencies.", "Each element's frequency in cm⁻¹, if one of its atoms moved in every primitive cell, all in step, with the other atoms held, as a root mean square over sites and directions: Ba 94, V 512 and O 462. The root mean square of all the frequencies at Γ, with the three acoustic ones as zero, is 416 cm⁻¹."]}, "run_times": {"this_calculation": ["VASP, AM05 forces in one displaced cell for Γ phonons, 11 runs (13 atoms, 4×4×4 k-mesh): 2.1 to 3.6 min each on 16 vCPUs (AMD EPYC), summing to 30 min."]}}